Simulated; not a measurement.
{"formula": "SrCu5Ga7", "space_group": "Imm2", "property": "plasma frequency and Fermi velocity", "method": {"name": "r²SCAN", "program": "The DFT code and BoltzTraP2 26.3.1", "known_error": "In our tests on 28 metals, its plasma frequencies missed the measured ones by 13% in the median and were mostly too high, most of all in the magnets Fe and FeSn, at 1.7 and 2.6 times the measured."}, "notes": ["BoltzTraP2 interpolated the bands from 439 irreducible k-points. The sums over the Fermi surface are at 300 K, without spin–orbit coupling. The plasma frequency is Drude's, unscreened. All electrons are taken to have one mean free path λ, which isn't calculated. Correlations that make electrons heavier are left out."], "values": {"plasma_frequency_eV": 5.25, "rms_fermi_velocity_1e5_m_per_s": 7.8, "resistivity_times_mean_free_path_1e-16_ohm_m2": 14.9, "lowest_plasma_frequency_eV": 5.08, "highest_plasma_frequency_eV": 5.45, "resistivity_times_mean_free_path_along_best_axis_1e-16_ohm_m2": 13.7, "resistivity_times_mean_free_path_along_worst_axis_1e-16_ohm_m2": 16.8}, "structure": {"cell": {"a": 5.175, "b": 8.82, "c": 8.698}, "sites": [["Sr", "2a", 0, 0, 0], ["Cu", "2b", 0, 0.5, 0.2699], ["Cu", "8e", 0.2476, 0.2505, 0.7491], ["Ga", "2a", 0, 0, 0.3534], ["Ga", "2a", 0, 0, 0.652], ["Ga", "2b", 0, 0.5, 0.735], ["Ga", "4d", 0, 0.2863, 0.4926], ["Ga", "4d", 0, 0.3497, 0.0113]], "relaxed_in": "r²SCAN", "starting_structure": "a calculated one from the Alexandria database"}, "ground_state": {"method": "r²SCAN", "program": "dft", "energy_above_hull_meV_per_atom": 60, "magnetic_order": "none"}, "notes_on_the_results": {"notes": ["The plasma frequency is 5.45 eV along a, 5.20 along b and 5.08 along c, with a root mean square of 5.25. On their own k-mesh, these sums have 0.26 states per eV and atom at the Fermi level.", "The resistivity times λ is 13.7 × 10⁻¹⁶ Ω m² along a, 14.6 along b and 16.8 along c, with a harmonic mean of 14.9."]}, "run_times": {"this_property": ["r²SCAN single point with band energies, 5 runs (13 atoms, 256 k-points): from 16 s (bands at 71 k-points) to 42 s (bands at 320 k-points) on 16 vCPUs (AMD EPYC), summing to 2.8 min.", "BoltzTraP2, band interpolation and Boltzmann transport, 3 runs (13 atoms): from 7 s (5 bands, 439 irreducible k-points) to 8 s (5 bands, 200 irreducible k-points) on 4 vCPUs (AMD EPYC), summing to 23 s.", "Together these used 46 vCPU-minutes."]}}